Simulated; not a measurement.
{"formula": "SeS", "space_group": "C2", "property": "infrared spectrum", "method": {"name": "r²SCAN+rVV10, from the harmonic vibrations at Γ and the Born charges, with the response to a field in r²SCAN", "program": "our DFT code", "known_error": "In our tests of r²SCAN on 200 measured infrared and Raman lines of 41 crystals, half of the frequencies were within 1.6% and nine in ten within 7%, soft ones worst, but no intensity was compared with a measurement."}, "notes": ["By symmetry, the optical modes are 5A + 4B, seen in both Raman and infrared spectra.", "The lines are at their harmonic, transverse frequencies. Stability away from Γ wasn't calculated. Intensities are areas, averaged over directions and for a mole of the formula as it's written. A relative one has the largest as 100. Brackets give the direction of the field that is absorbed. Only the main shares of the kinetic energy are given.", "The remaining notes are on the crystal's structure and ground state.", "The gap in r²SCAN+rVV10 is typically 20 to 30% too narrow, by our tests."], "caution": "The crystal's structure or ground state is in some doubt; see the notes after the results.", "structure": {"cell": {"a": 8.059, "b": 5.379, "c": 5.013, "beta": 89.93}, "sites": [["Se", "4c", 0.1086, 0, 0.1683], ["S", "4c", 0.0966, 0.3586, 0.3541]], "relaxed_in": "r²SCAN+rVV10", "starting_structure": "a calculated one from the Alexandria database"}, "values": {"infrared_active_lines": 9, "strongest_line_cm-1": 419, "its_intensity_km_per_mol": 15.4, "total_intensity_km_per_mol": 25.8, "highest_polar_longitudinal_frequency_cm-1": 421, "lines": [{"frequency_cm-1": 66, "symmetry": "B (⊥ b)", "relative_intensity": 4, "raman_active": true, "kinetic_energy": "Se 57%, S 43%", "motion": "turns Se₂S₂ groups"}, {"frequency_cm-1": 84, "symmetry": "A (∥ b)", "relative_intensity": 0, "raman_active": true, "kinetic_energy": "Se 77%, S 23%", "motion": "bends Se₂S₂ groups"}, {"frequency_cm-1": 148, "symmetry": "A (∥ b)", "relative_intensity": 2, "raman_active": true, "kinetic_energy": "S 73%, Se 27%", "motion": "bends Se₂S₂ groups"}, {"frequency_cm-1": 165, "symmetry": "B (⊥ b)", "relative_intensity": 30, "raman_active": true, "kinetic_energy": "S 53%, Se 47%", "motion": "turns Se₂S₂ groups"}, {"frequency_cm-1": 207, "symmetry": "A (∥ b)", "relative_intensity": 1, "raman_active": true, "kinetic_energy": "Se 93%", "motion": "turns Se₂S₂ groups"}, {"frequency_cm-1": 216, "symmetry": "B (⊥ b)", "relative_intensity": 11, "raman_active": true, "kinetic_energy": "S 69%, Se 31%", "motion": "bends Se₂S₂ groups"}, {"frequency_cm-1": 362, "symmetry": "A (∥ b)", "relative_intensity": 4, "raman_active": true, "kinetic_energy": "S 97%", "motion": "stretches S–S"}, {"frequency_cm-1": 381, "symmetry": "A (∥ b)", "relative_intensity": 14, "raman_active": true, "kinetic_energy": "S 71%, Se 29%", "motion": "stretches Se–S"}, {"frequency_cm-1": 419, "symmetry": "B (⊥ b)", "relative_intensity": 100, "raman_active": true, "kinetic_energy": "S 77%, Se 23%", "motion": "stretches Se–S"}]}, "ground_state": {"method": "r²SCAN+rVV10", "program": "our DFT code", "energy_above_hull_meV_per_atom": 56, "magnetic_order": "none"}, "repeats": [{"of": "the infrared spectrum", "report": ["The force constants were calculated again, by displacements in VASP with r²SCAN+rVV10, on the first calculation's structure, with no atom relaxed again. The highest mode lies at 419 cm⁻¹. The line at 419 cm⁻¹ moves to 419. The strengths rest on Born charges from finite fields in VASP with r²SCAN+rVV10. The strongest line, at 419 cm⁻¹ and of symmetry B, has 15.4 km/mol for each formula unit. All the infrared modes together have 25.6, or 0.47 km/mol for each Å³. The strongest has 60% of the whole spectrum's strength."]}], "notes_on_the_results": {"notes": ["The Born charges, as means over directions and each element's atoms, are 0.21 for Se and −0.21 for S.", "The remaining notes are on the crystal's structure and ground state.", "The crystal's relaxation moved far from the starting structure.", "Another structure of this formula, one built by analogy with a form of TeSe, in space group P1, lies 13 meV per atom below the crystal."]}, "run_times": {"this_property": ["Our DFT code, r²SCAN+rVV10 finite-difference Γ-point phonons with their ground state (4 atoms, 144 k-points): 23 s on 16 vCPUs (AMD EPYC).", "Our DFT code, r²SCAN DFPT permittivity and Born charges with their ground state (4 atoms, 144 k-points, further k-points of its own for the field's response): 14 s on 16 vCPUs (AMD EPYC).", "Together these used 9.9 vCPU-minutes."]}}